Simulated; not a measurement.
{"formula": "Sc3MgNi4", "space_group": "R-3m", "property": "electric field gradients and quadrupole couplings", "method": {"name": "r²SCAN", "program": "our DFT code", "known_error": "In our tests on 74 crystals, 83 quadrupole couplings of various elements lay typically 10% from the measured ones, and within 25% four times in five, though small ones can be far off."}, "notes": ["The gradients are for atoms at rest. Vzz is the tensor's principal value of largest size. A coupling is the size of eQVzz/h, for the isotope's tabulated quadrupole moment Q (Stone, IAEA, INDC(NDS)-0833, 2021). A site's number counts its element's sites in the structure's order."], "caution": "Some of these results are doubtful; see the notes after them.", "structure": {"cell": {"a": 4.411, "c": 21.555}, "sites": [["Sc", "3a", 0, 0, 0], ["Sc", "6c", 0, 0, 0.2464], ["Mg", "3b", 0, 0, 0.5], ["Ni", "6c", 0, 0, 0.1225], ["Ni", "6c", 0, 0, 0.3734]], "relaxed_in": "r²SCAN", "starting_structure": "a calculated one from the Alexandria database"}, "values": {"sites": {"Sc1": {"Vzz_1e21_V_per_m2": 0.02}, "Sc2": {"Vzz_1e21_V_per_m2": 0.2, "asymmetry": 0.0, "Vzz_axis": "along c (towards a neighbouring Ni)", "isotope": "45Sc", "quadrupole_coupling_size_MHz": 1.06, "highest_NQR_line_MHz": 0.227}, "Mg": {"Vzz_1e21_V_per_m2": 0.09, "asymmetry": 0.0, "isotope": "25Mg", "quadrupole_coupling_size_MHz": 0.424, "highest_NQR_line_MHz": 0.127}, "Ni1": {"Vzz_1e21_V_per_m2": 2.14, "asymmetry": 0.0, "isotope": "61Ni", "quadrupole_coupling_size_MHz": 8.4, "highest_NQR_line_MHz": 4.2}, "Ni2": {"Vzz_1e21_V_per_m2": -0.96, "asymmetry": 0.0, "isotope": "61Ni", "quadrupole_coupling_size_MHz": 3.77, "highest_NQR_line_MHz": 1.88}}}, "ground_state": {"method": "r²SCAN", "program": "our DFT code", "energy_above_hull_meV_per_atom": 31, "magnetic_order": "none"}, "notes_on_the_results": {"notes": ["At Sc1, a coarser mesh of k-points changes the gradient by 42%.", "The gradient at Ni1 and Ni2 is less sure than the known error says. In our repeats of gradients over 0.3 × 10²¹ V/m² that passed our other checks, our DFT code's and VASP's sizes differed by over a quarter at 17 of 48 sites of Ni and 12 of 44 of Ir, against 4% of all others.", "At Mg, Ni1 and Ni2, a coarser mesh of k-points may change the gradient by up to a quarter, or by 0.04 × 10²¹ V/m² where it is small.", "At Sc1 the asymmetry comes out as 0.00, with Vzz along c (towards a neighbouring Ni), and 45Sc's coupling and highest NQR line as 0.125 and 0.027 MHz. Only Vzz is given as a value, and it shows only that the gradient is near zero, since in a metal so small a one may be mostly the k-mesh's noise."]}, "run_times": {"this_property": ["Our DFT code, r²SCAN single point with electric field gradients, 2 runs (8 atoms): 10 s (1,728 k-points) and 19 s (4,000 k-points) on 16 vCPUs (AMD EPYC)."]}}